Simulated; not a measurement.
{"formula": "SrZn2Ge2", "space_group": "C2/m", "property": "relaxed structure and formation energy", "method": {"name": "r²SCAN", "program": "dft", "known_error": "On alloys and other crystals with few anions or none in our tests, it missed measured formation enthalpies by 0.05 eV per atom and volumes by 1.5% on average. Its competing phases and elements may have used any of our builds. Put on one zero, their energies agreed within 0.13 meV per atom in nine of ten, but about one magnetic run in fifty ended in another state."}, "notes": ["A learned potential took the relaxation's first steps, and DFT finished it. No distortion of lower symmetry was looked for, except any that an order of spins or orbitals brings, so the crystal may be unstable against one.", "The hull is built from a list of measured and predicted phases of these elements, in the same method. Most of those were relaxed by a learned potential and then loosely by DFT, which in a few left the potential's cell as it was.", "The states at the Fermi level are averaged over about 0.1 eV.", "The formation energy is relative to fcc Sr (ferromagnetic in r²SCAN, unlike the real metal; the moments lower that metal by about 8 meV per Sr atom), hcp Zn and diamond Ge."], "caution": "Some of these results are doubtful; see the notes after them.", "values": {"formation_energy_eV_per_atom": -0.424, "energy_above_hull_meV_per_atom": 0, "cohesive_energy_eV_per_atom": 2.92, "band_gap_eV": 0.0, "states_at_fermi_level_per_eV_per_atom": 0.09, "unenhanced_sommerfeld_coefficient_mJ_per_K2_per_mol_of_atoms": 0.22, "density_g_per_cm3": 5.97, "volume_Å3_per_atom": 20.23, "magnetic_order": "none", "dimensions_of_bonding": 3, "is_polar": false, "nearest_neighbours_Å": {"Zn–Ge": 2.56, "Sr–Ge": 3.23}, "neighbours": {"Sr": "8 Ge (2 at 3.23, 4 at 3.34 and 2 at 3.52 Å) and 8 Zn (4 at 3.33 and 4 at 3.52 Å) [2 more Ge at 3.98 Å]", "Zn": "4 Ge (2 at 2.56 and 2 at 2.62 Å), 4 Zn (1 at 2.75, 2 at 3.14 and 1 at 3.42 Å) and 4 Sr (2 at 3.33 and 2 at 3.52 Å)", "Ge": "4 Zn (2 at 2.56 and 2 at 2.62 Å), 1 Ge at 2.58 Å and 4 Sr (1 at 3.23, 2 at 3.34 and 1 at 3.52 Å) [1 more Sr at 3.98 Å]"}, "lowest_mixture_of_other_formulas": [{"formula": "Sr2Zn5Ge3", "space_group": "P4mm", "share_of_atoms": 0.571, "formation_energy_eV_per_atom": -0.419, "structure_is_by_analogy": true}, {"formula": "Sr3Zn4Ge4", "space_group": "Immm", "share_of_atoms": 0.314, "formation_energy_eV_per_atom": -0.53, "structure_is_from": "Alexandria"}, {"formula": "Ge", "share_of_atoms": 0.114}], "energy_above_that_mixture_meV_per_atom": -18}, "measured": ["Measured on Sr(ZnGe)2 (I4/mmm): band gap 0 eV (metallic, no gap)."], "structure": {"cell": {"a": 6.243, "b": 6.169, "c": 6.059, "beta": 119.88}, "sites": [["Sr", "2a", 0, 0, 0], ["Zn", "4h", 0, 0.2232, 0.5], ["Ge", "4i", 0.408, 0, 0.7568]], "relaxed_in": "r²SCAN", "before_relaxation": {"source": "a calculated one from the Alexandria database", "space_group": "C2/m", "cell": {"a": 6.286, "b": 6.245, "c": 6.146, "beta": 119.77}, "sites": [["Sr", "2a", 0, 0, 0], ["Zn", "4h", 0, 0.2266, 0.5], ["Ge", "4i", 0.4049, 0, 0.7576]]}}, "notes_on_the_results": {"notes": ["Another structure of this formula, one built by analogy with a form of SrZn₂Sn₂, in space group P4/nmm, lies 2 meV per atom above the crystal, which counts as a tie, and has nearly the same volume.", "Another structure of this formula, one from the Materials Project in space group I4/mmm, lies 4 meV per atom above the crystal, which counts as a tie, and has nearly the same volume.", "No lower state came from starting with parallel spins.", "It has no gap, as the valence and conduction bands overlap, by at least 0.55 eV."]}, "run_times": {"relaxation_and_ground_state": ["The learned potential PET-MAD, first guess at the structure, which DFT may not use (5 atoms): 12 s on 4 vCPUs (Intel Xeon).", "r²SCAN single point, 5 runs (5 atoms): from 7 s (360 k-points, light settings) to 28 s (360 k-points, spin-polarised, light settings) on 4 vCPUs (Intel Xeon), summing to 80 s.", "r²SCAN relaxation (5 atoms, 360 k-points, 9 steps): 18 s on 16 vCPUs (Intel Xeon).", "r²SCAN single point with band energies, 2 runs (5 atoms, 528 k-points): 8 s (bands at 578 k-points) and 18 s (bands at 2,065 k-points) on 16 vCPUs.", "r²SCAN single point with band energies, 2 runs (5 atoms, 528 k-points): 15 s (bands at 26 k-points) and 36 s (bands at 15 k-points) on 4 vCPUs (Intel Xeon).", "Together these used 21 vCPU-minutes."]}}